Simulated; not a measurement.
{"formula": "Ga7BN8", "space_group": "Cm", "property": "Pockels effect", "method": {"name": "r²SCAN perturbation theory for χ⁽²⁾, the Raman tensors, the Born charges and the vibrations at Γ, in a clamped cell at 0 K and at low optical frequency", "program": "The DFT code, with our own scripts for combining those by Veithen, Gonze and Ghosez's formula", "known_error": "In our tests on ten bulk crystals with gaps over 1.5 eV in r²SCAN, a main entry was typically 16% from the measured one and 0.6 to 1.3 times it, but three or four times off against films of AlN and GaN, and other entries were rougher."}, "notes": ["r is in Voigt's notation, with x along a, y along b and z normal to both. Symmetry gives the entries that aren't listed, and all change sign in the inverted crystal.", "Each largest value is over all polarisations of the light and directions of the field. The field's sense, which isn't given, is the one that makes r positive, and its parts' signs follow that.", "A field E changes the refractive index n by −n³rE/2.", "The electrons' and the ions' parts are given for the six largest entries only.", "The remaining notes are on the crystal's structure and ground state.", "The gap in r²SCAN is typically 20 to 30% too narrow, by our tests."], "values": {"largest_r_pm_per_V": 0.74, "largest_n3r_pm_per_V": 9.61, "largest_n3r_over_the_permittivity_along_the_field_pm_per_V": 0.9, "of_the_largest_r": {"light_polarised": "at θ = 86° from z and φ = 0° from x", "field": "at θ = 87° from z and φ = 180° from x", "electrons_part_pm_per_V": -0.33, "ions_part_pm_per_V": 1.07, "clamped_permittivity_along_the_field": 10.7, "vibrations_that_give_most": [{"frequency_cm-1": 470, "part_pm_per_V": 0.51, "kinetic_energy": "68% on N, 21% on Ga and 11% on B"}, {"frequency_cm-1": 605, "part_pm_per_V": 0.34, "kinetic_energy": "86% on N"}, {"frequency_cm-1": 706, "part_pm_per_V": 0.24, "kinetic_energy": "81% on N and 13% on B"}]}, "r_pm_per_V": {"r11": -0.74, "r42": -0.49, "r21": 0.47, "r62": 0.38, "r23": -0.36, "r31": 0.33, "r53": 0.28, "r33": 0.19, "r51": -0.07, "r13": -0.01}, "electrons_parts_pm_per_V": {"r11": 0.33, "r42": 0.05, "r21": -0.2, "r62": -0.19, "r23": 0.05, "r31": -0.22}, "ions_parts_pm_per_V": {"r11": -1.07, "r42": -0.54, "r21": 0.66, "r62": 0.57, "r23": -0.41, "r31": 0.55}, "refractive_indices_for_light_polarised": {"at θ = 5° from z and φ = 180° from x": 2.322, "along b": 2.327, "at θ = 85° from z and φ = 0° from x": 2.348}}, "structure": {"cell": {"a": 10.127, "b": 6.215, "c": 7.377, "beta": 133.1}, "sites": [["Ga", "2a", 0, 0, 0], ["Ga", "2a", 0.0972, 0, 0.6761], ["Ga", "2a", 0.5184, 0, 0.0025], ["Ga", "4b", 0.2661, 0.2506, 0.5136], ["Ga", "4b", 0.3446, 0.2446, 0.1737], ["B", "2a", 0.5934, 0, 0.6744], ["N", "2a", 0.3287, 0, 0.0038], ["N", "2a", 0.4301, 0, 0.6711], ["N", "2a", 0.792, 0, 0.9683], ["N", "2a", 0.9101, 0, 0.6752], ["N", "4b", 0.0777, 0.2775, 0.5267], ["N", "4b", 0.1548, 0.2452, 0.1754]], "relaxed_in": "r²SCAN", "starting_structure": "an ordered model of a disordered alloy, made by putting other elements into a structure from the Materials Project or the Crystallography Open Database and relaxing it with the learned potential PET-OMat"}, "ground_state": {"method": "r²SCAN", "program": "dft", "energy_above_hull_meV_per_atom": 136, "magnetic_order": "none"}, "notes_on_the_results": {"notes": ["The electrons' response keeps r²SCAN's own gap, which is about 2.5 eV on its k-mesh, though a mesh can miss the band edges. The cell is clamped, as above its acoustic resonances, so the part that a piezoelectric strain adds is left out.", "The product n³r is largest for about the same light and field as r.", "The ratio of n³r to the clamped permittivity along the field is largest for about the same light and field as r."]}, "run_times": {"this_property": ["r²SCAN DFPT Raman tensors and χ⁽²⁾ with their ground state (16 atoms, 4×4×4 k-mesh, 5×5×5 k-mesh for the density and further k-points of its own for the field's response): 4.9 min on 16 vCPUs (AMD EPYC).", "r²SCAN DFPT Γ-point phonons, permittivity and Born charges with their ground state (16 atoms, 100 k-points, further k-points of its own for the field's response): 64 s on 16 vCPUs (AMD EPYC).", "Together these used 95 vCPU-minutes."]}}